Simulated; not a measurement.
{"formula": "Ba6As2I3Cl", "space_group": "C2/m", "property": "orbital make-up of the electronic states", "method": {"name": "r²SCAN+rVV10, with Löwdin's projections of the states", "program": "our DFT code", "known_error": "In our tests on 61 crystals, our DFT code and VASP agreed within 0.05 eV on a centre and 1 point on a share nine times in ten, but another choice of orbitals often changes a share by 10 to 60% of itself, and typically moves a centre by 0.1 eV, or by 0.3 for an early metal's d and 0.7 for a metal's p."}, "notes": ["Our DFT code projects the states on free atoms' orbitals, made orthogonal by Löwdin's method, and our own script averages over energy, so counts and shares are approximate.", "A shell's centre is the mean energy of the middle 80% of its filled states, over all its element's atoms, and its marks are the means around their 10% and 90% points. Its count includes its share of the bonds, so a formally empty shell has one too.", "Energies are from the Fermi level, and states are counted down to −17 eV. A shell may have gaps between its marks, so its centre is a mean and needn't be a level. Weight in a distant band can pull a mark far out, and the centre too.", "Densities of states are of both spins, and are converged to about 5%, except beside narrow peaks and in dips. Those at the Fermi level are averaged over about 0.1 eV, so beside a steep edge they take in its tail.", "The rest of the states lies in shells that aren't named, such as most elements' outer s, or in no orbital, as between the atoms. Most metals' empty p shells aren't projected on, so their neighbours' counts and shares take in part of that weight.", "The empty d shell of Ba is projected on for the shares, and not for the counts.", "The d shell of Ba is wide enough to take in part of the neighbours' states, so its weight at the Fermi level can be too high.", "These states are calculated without spin–orbit coupling, which would split Ba 5p and I 5p."], "values": {"filled_shells": {"Ba 5p": {"electrons_per_atom": 6.0, "centre_eV": -14.83, "lower_mark_eV": -15.2, "upper_mark_eV": -14.5}, "As 4s": {"electrons_per_atom": 1.8, "centre_eV": -10.16, "lower_mark_eV": -11.6, "upper_mark_eV": -10.1}, "As 4p": {"electrons_per_atom": 5.0, "centre_eV": -2.27, "lower_mark_eV": -3.0, "upper_mark_eV": -2.0}, "I 5p": {"electrons_per_atom": 5.7, "centre_eV": -5.5, "lower_mark_eV": -5.9, "upper_mark_eV": -5.1}, "Cl 3p": {"electrons_per_atom": 5.8, "centre_eV": -6.76, "lower_mark_eV": -6.8, "upper_mark_eV": -6.6}}, "states_at_the_fermi_level_per_eV_per_atom": 0.39, "mean_states_per_eV_per_atom_in_ranges_from_the_fermi_level": {"−1.5 to 0 eV": 0.11, "−0.3 to 0 eV": 0.32, "0 to 0.3 eV": 0.5, "0 to 1.5 eV": 0.71}, "shares_at_the_fermi_level_percent": {"Ba 5d": 89, "As 4p": 2, "I 5p": 2, "the rest": 6}, "states_at_the_fermi_level_per_eV_per_atom_of_its_element": {"Ba 5d": 0.7, "As 4s": 0.001, "As 4p": 0.05, "I 5p": 0.031, "Cl 3p": 0.018}}, "structure": {"cell": {"a": 8.175, "b": 14.168, "c": 8.542, "beta": 108.59}, "sites": [["Ba", "4i", 0.2305, 0, 0.2143], ["Ba", "8j", 0.2424, 0.3293, 0.2158], ["As", "4g", 0, 0.1669, 0], ["I", "2c", 0, 0, 0.5], ["I", "4h", 0, 0.3348, 0.5], ["Cl", "2b", 0, 0.5, 0]], "relaxed_in": "r²SCAN+rVV10", "starting_structure": "a calculated one from the Alexandria database"}, "ground_state": {"method": "r²SCAN+rVV10", "program": "our DFT code", "energy_above_hull_meV_per_atom": 6, "magnetic_order": "none"}, "notes_on_the_results": {"notes": ["Within 1.5 eV of the Fermi level the density of states, per eV and atom and averaged over about 0.1 eV, is highest (1.01) at the upper end of that range. Unaveraged, it is under 0.002, as in a gap or a very light band, from about −1.94 to −0.79 eV."]}, "run_times": {"this_property": ["Our DFT code, r²SCAN+rVV10 single point with density of states, 2 runs (12 atoms, 180 k-points, 800-point k-mesh for the density of states): 47 to 65 s each on 16 vCPUs (AMD EPYC).", "Of these, the runs added for the analysis of the shells (methods run: r²SCAN+rVV10) used 13 vCPU-minutes.", "Of these, the runs added for the analysis of the Fermi level (methods run: r²SCAN+rVV10) used 17 vCPU-minutes.", "A calculation may also rest on runs that weren't added for it."]}}